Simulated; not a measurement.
{"formula": "Sc6Si2Te3Se", "space_group": "C2/m", "property": "band gap", "method": {"name": "HSE06, without phonons or spin–orbit coupling, but for the values that name the coupling", "program": "dft", "known_error": "In our tests HSE06 closed several narrow gaps, of up to 0.3 eV, and an optical one of 0.75 eV. A zero can also be false where the real crystal has a lower symmetry."}, "notes": ["The calculation keeps the crystal's symmetry, so it could miss a gap that needs orbitals or charges to order, or atoms to pair."], "values": {"band_gap_eV": 0.0, "band_gap_with_spin_orbit_eV": 0.0}, "structure": {"cell": {"a": 17.638, "b": 3.983, "c": 8.126, "beta": 104.59}, "sites": [["Sc", "4i", 0.1645, 0, 0.6117], ["Sc", "4i", 0.1743, 0, 0.0649], ["Sc", "4i", 0.4867, 0, 0.2579], ["Si", "4i", 0.3326, 0, 0.1658], ["Te", "2a", 0, 0, 0], ["Te", "4i", 0.3368, 0, 0.6643], ["Se", "2c", 0, 0, 0.5]], "relaxed_in": "r²SCAN", "starting_structure": "a calculated one from the Alexandria database"}, "ground_state": {"method": "r²SCAN", "program": "dft", "energy_above_hull_meV_per_atom": 9, "band_gap_eV": 0.0, "band_gap_with_spin_orbit_eV": 0.0, "magnetic_order": "none"}, "notes_on_the_results": {"notes": ["When HSE06 is made self-consistent with spin–orbit coupling, there is still no gap."]}, "run_times": {"this_property": ["HSE06 single point with band energies (12 atoms, 80 k-points, bands at 12 k-points): 38 s on 16 vCPUs (AMD EPYC).", "r²SCAN+SOC single point with band energies (12 atoms, 108 k-points, with a search for the band edges over many further k-points): 25 s on 16 vCPUs (AMD EPYC).", "HSE06+SOC single point with band energies (12 atoms, 80 k-points, bands at 4 k-points): 4.2 min on 32 vCPUs (AMD EPYC).", "Together these used 2.5 vCPU-hours."]}}